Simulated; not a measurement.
{"formula": "C5H4O4", "space_group": "Cmcm", "property": "spin–orbit splittings at the band edges", "method": {"name": "r²SCAN with spin–orbit coupling", "program": "dft", "known_error": "In our tests on 11 semiconductors with no atom heavier than tellurium, r²SCAN's split-off energies were typically 5% under the measured ones (in Carrier and Wei, arXiv:cond-mat/0403409), while its gaps are usually too narrow, and its spin splittings have had only one test against measurement (Sakano et al., arXiv:1205.3005)."}, "notes": ["The bands, and so the gap, were made self-consistent with spin–orbit coupling, with no atom moved.", "The crystal has an inversion, which with time reversal keeps every level twofold, so no band's spins are split.", "Coordinates of k are in the reciprocal axes of the conventional cell.", "The remaining notes are on the crystal's structure and ground state.", "In a crystal of molecules, the gap in r²SCAN+rVV10 was typically 35 to 45% narrower than by G₀W₀ in our tests."], "structure": {"cell": {"a": 9.674, "b": 8.931, "c": 5.89}, "sites": [["C", "4c", 0, 0.1846, 0.25], ["C", "8f", 0, 0.3357, 0.126], ["C", "8g", 0.1209, 0.0881, 0.25], ["H", "16h", 0.0955, 0.3582, 0.0364], ["O", "8g", 0.076, 0.9405, 0.25], ["O", "8g", 0.2428, 0.1114, 0.25]], "relaxed_in": "r²SCAN+rVV10", "starting_structure": "a measured one from the Crystallography Open Database"}, "values": {"r²SCAN_gap_without_the_coupling_eV": 4.55, "r²SCAN_gap_with_the_coupling_eV": 4.55, "valence_top_at": "zone-boundary point k = (1, 0, 0)", "conduction_bottom_at": "zone-boundary point k = (1, 0, 0)", "valence_spin_splitting_meV": 0, "valence_spin_splitting_coefficient_α_eV_Å": 0, "conduction_spin_splitting_meV": 0, "conduction_spin_splitting_coefficient_α_eV_Å": 0}, "ground_state": {"method": "r²SCAN+rVV10", "program": "dft", "energy_above_hull_meV_per_atom": 450, "magnetic_order": "none"}, "notes_on_the_results": {"notes": ["Without the coupling, neither edge is a threefold level that lies clear of the other bands, so no split-off energy is given.", "The remaining notes are on the crystal's structure and ground state.", "Its volume ends 6% smaller than in the measured structure from which it began. The calculation leaves out thermal and zero-point expansion."]}, "run_times": {"this_property": ["r²SCAN single point (26 atoms, 36 k-points): 8 s on 4 vCPUs (AMD EPYC).", "r²SCAN single point (26 atoms, 180 k-points): 7 s on 16 vCPUs (AMD EPYC).", "r²SCAN single point with band energies (26 atoms, 36 k-points, bands at 67 k-points): 6 s on 16 vCPUs (Intel Xeon).", "r²SCAN single point with band energies, 2 runs (26 atoms, 36 k-points): 10 s (bands at 14 k-points) and 13 s (bands at 18 k-points) on 4 vCPUs (Intel Xeon).", "r²SCAN+SOC single point with band energies (26 atoms, 36 k-points, with a search for the band edges): 2.4 min on 16 vCPUs (AMD EPYC).", "Together these used 44 vCPU-minutes."]}}